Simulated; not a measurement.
{"formula": "BiCuPtS3", "space_group": "P2_12_12_1", "property": "point defect", "of": {"defect": "Pt on Bi's site"}, "method": {"name": "HSE06 supercell at one k-point, with the atoms held where r²SCAN left them after a search in PBEsol, and corrected for its size", "program": "VASP 6.6.1, with our DFT code for the band gap and the permittivities, and pydefect 0.10.1 for the correction", "known_error": "This sort of defect wasn't checked systematically, but donors' levels deeper than 0.1 eV were 0.3 eV from measured ones on average, and anion vacancies' 0.5 eV."}, "notes": ["Charges from +1 to −3 were calculated, in a supercell of 96 atoms whose images lie 12.6 Å apart. There, at one mean-value k-point, away from Γ, VASP relaxed 15 defect structures with PBEsol, and then, with r²SCAN, the best at each charge that the defect held. A relaxation stops, often at its first step in the second functional, once it is predicted to gain under 4 meV more in the first or 8 meV in the second, and that gain is counted. One that runs out of steps may have up to 50 meV left. The size correction (after Kumagai and Oba) uses a static permittivity of 26 to 30 by axis.", "Where Pt has a partly filled d or f shell, its levels are less sure, since its structures and spins come from semilocal functionals, and a hybrid too can misplace such a shell. This method has missed carriers that trap themselves on low-spin Co in its oxides, so it may miss one on Pt here, and a level near a band edge may in truth be deeper.", "Each charge's spin was chosen at a k-point that splits degenerate levels, and in PBEsol unless another came close there, so a higher one may be the true one. Only the nearest neighbours are listed, so longer bonds may be left out.", "The remaining notes are on the crystal's structure and ground state.", "The ground state's band edges weren't searched for again with spin–orbit coupling, so its gap with that may be too wide. The ground state's two gaps alone don't show whether spin–orbit coupling has inverted the bands.", "r²SCAN puts Cu's and Ag's filled d levels too high, so such a compound's gap is typically 0.6 to 1.1 eV too narrow, and can close.", "With spin–orbit coupling a gap in r²SCAN is usually too narrow, unless the bands are inverted, so it needn't be nearer the real one than the gap without."], "caution": "Some of these results are doubtful; see the notes after them.", "values": {"host_band_gap_eV": 1.28, "stable_charges": [0, -1], "transition_levels": [{"charges": "0/-1", "above_valence_band_eV": null, "below_conduction_band_eV": null}]}, "structure": {"cell": {"a": 4.951, "b": 7.755, "c": 12.642}, "sites": [["Bi", "4a", 0.0901, 0.1191, 0.1307], ["Cu", "4a", 0.0226, 0.119, 0.4389], ["Pt", "4a", 0.0049, 0.6324, 0.7496], ["S", "4a", 0.2342, 0.6357, 0.9127], ["S", "4a", 0.2392, 0.1266, 0.9109], ["S", "4a", 0.2379, 0.3809, 0.704]], "relaxed_in": "r²SCAN", "starting_structure": "a calculated one from the Materials Project"}, "ground_state": {"method": "r²SCAN", "program": "our DFT code", "energy_above_hull_meV_per_atom": 0, "magnetic_order": "none"}, "notes_on_the_results": {"notes": ["VASP then ran HSE06 on two of the defect's structures and on the perfect cell, with the atoms held. Those are the states that were stable in r²SCAN or might become so, with any other spin that lay lowest in PBEsol but that neither of the two could hold, and the hybrid hasn't tested any other charge. The valence-band top is the perfect cell's highest level, moved by r²SCAN's step from its k-point to the true top, and the gap of 1.3 eV is HSE06's by our DFT code. These values leave out spin–orbit coupling, which narrows the ground state's gap by 0.21 eV.", "A carrier that is widely spread in r²SCAN isn't shown to be localised in the hybrid. In so small a cell its exchange with itself and the size correction then make its level too deep, so that isn't settled. In our tests such acceptors came out 0.15 to 0.35 eV deeper than measured.", "As the Fermi level rises through the gap, the defect's charge goes from 0 to −1. (0/−1) isn't settled, and came out 0.46 eV above the valence-band top and 0.82 eV below the conduction-band bottom. No positive state was found to be stable in the gap.", "Counting from the valence-band top, the study from r²SCAN's energies, in the same gap, has (0/−1) at 0.22 eV. Not all of that study's levels are settled.", "At a charge of −1, it has 4 S at 2.31 to 2.43 Å, where Bi had 4 S at 2.68 to 2.88 Å and 2 Pt at 3.16 to 3.21 Å (of which 2 Pt are now 4.12 to 4.18 Å away), and lies 1.1 Å off the site. At a charge of 0, with one unpaired electron and 48% of the atoms' spin on one Pt and two S, it has 4 S at 2.31 to 2.42 Å, where Bi had 4 S at 2.68 to 2.88 Å and 2 Pt at 3.16 to 3.21 Å (of which 2 Pt are now 4.03 to 4.10 Å away), and lies 1.0 Å off the site."]}, "run_times": {"this_property": ["Our DFT code, r²SCAN single point (24 atoms, 24 k-points): 28 s on 4 vCPUs (AMD EPYC).", "Our DFT code, HSE06 single point with band energies (24 atoms, 54 k-points, bands at 7 k-points): 7.6 min on 32 vCPUs (AMD EPYC).", "Our DFT code, r²SCAN single point with band energies (24 atoms, 48 k-points, bands at 4 k-points): 53 s on 4 vCPUs (AMD EPYC).", "Our DFT code, r²SCAN DFPT Γ-point phonons, permittivity and Born charges with their ground state (24 atoms, 96 k-points, 288-point k-mesh for the density and further k-points of its own for the field's response): 14 min on 16 vCPUs (AMD EPYC).", "pydefect, finite-size charge corrections, 16 runs: 2 to 3 s each on 4 vCPUs, summing to 38 s.", "Its runs, timed or not, include those on the perfect crystal, and the semilocal search for the defect's structures."]}}